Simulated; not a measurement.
{"formula": "Sr2CuF6", "space_group": "Cmce", "property": "magnetic ground state among collinear orders", "method": {"name": "r²SCAN", "program": "dft", "known_error": "On insulators without a U in our tests, it told rightly whether a magnet has a net moment or is an antiferromagnet in 124 of 135, missed measured ordered moments by 0.4 μB on average, and gave an order to 9 of 22 that really have none."}, "notes": ["The moments are spins alone, and a site's is that within a sphere whose radius is about 0.4 of its atom's shortest bond.", "A label such as F2 counts that element's sites, in the structure's order."], "caution": "Some of these results are doubtful; see the notes after them.", "values": {"magnetic_order": "ferromagnetic", "kind_of_order_is_decided_in_this_method": false, "net_moment_μB_per_formula_unit": 1.0, "magnetisation_T": 0.087, "site_moments_μB": {"Cu": 0.76, "F2": 0.06}, "list_of_orders": [{"order": "parallel spins", "energy_meV_per_magnetic_atom": 0}, {"order": "spins opposed in half of the Cu–Cu pairs at 4.04 Å, half at 5.72 Å and half at 8.68 Å", "energy_meV_per_magnetic_atom": 0.0}, {"order": "spins opposed in all of the Cu–Cu pairs at 4.04 Å, none at 5.72 Å and all at 8.68 Å", "energy_meV_per_magnetic_atom": 0.1}, {"order": "spins opposed in none of the Cu–Cu pairs at 4.04 Å, none at 5.72 Å and all at 8.68 Å", "energy_meV_per_magnetic_atom": 0.1}]}, "structure": {"cell": {"a": 16.401, "b": 5.72, "c": 5.716}, "sites": [["Sr", "8d", 0.3384, 0, 0], ["Cu", "4a", 0, 0, 0], ["F", "8e", 0.25, 0.2564, 0.25], ["F", "16g", 0.0805, 0.1667, 0.1671]], "relaxed_in": "r²SCAN", "starting_structure": "a measured one from the Crystallography Open Database"}, "ground_state": {"method": "r²SCAN", "program": "dft", "energy_above_hull_meV_per_atom": 2}, "notes_on_the_results": {"notes": ["By their coarse meshes of k-points, the list's energies can be several meV off.", "The lowest orders that were compared lie within 1 meV per magnetic atom of each other, so in this method the crystal would order only below about 10 K, if at all, unless other pairs of spins couple more strongly.", "Learned potentials relaxed some other structures of this formula and put them higher, and DFT didn't calculate them, so one may still be lower.", "The magnetic order is undecided, since the lowest states are too close to rank with confidence. One of them has opposed spins and no net moment, and the values are for another.", "This is the lowest state found from eight collinear starts. The list's distances and energies, per Cu, are from rougher runs with fewer k-points, on the structure relaxed from parallel spins. With the full k-points, and relaxed only where that promised a gain, the best other state lies within 0.1 meV per Cu of it. The list leaves out further states, from +0.1 up.", "Without a U, the gap in r²SCAN of a compound with moments on an open d shell can be several times too narrow."]}}